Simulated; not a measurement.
{"formula": "Cs5BiF2", "space_group": "Cmcm", "property": "relaxed structure and formation energy", "method": {"name": "r²SCAN+rVV10", "program": "dft"}, "notes": ["The values with spin–orbit coupling rest on a further run, with no atom moved. All the others leave it out.", "The hull is built from a list of measured and predicted phases of these elements, in the same method. Most of those were relaxed by a learned potential and then loosely by DFT, which in a few left the potential's cell as it was.", "Without spin–orbit coupling, which lowers free atoms of Tl, Pb, Bi and Po, the cohesive energy is too high.", "A label such as Cs1 counts that element's sites, in the structure's order.", "The formation energy is relative to bcc Cs, rhombohedral Bi and F₂ molecules.", "Its two gaps alone don't show whether spin–orbit coupling has inverted the bands.", "Without spin–orbit coupling, the gap in r²SCAN+rVV10 of a compound of Pb, Bi or Po can be far wider than the real one, as it is in PbTe and Bi₂Te₃.", "With spin–orbit coupling a gap in r²SCAN+rVV10 is usually too narrow, unless the bands are inverted, so it needn't be nearer the real one than the gap without."], "caution": "Some of these results are doubtful; see the notes after them.", "values": {"formation_energy_eV_per_atom": -1.674, "energy_above_hull_meV_per_atom": 54, "cohesive_energy_eV_per_atom": 2.7, "band_gap_eV": 0.51, "gap_is_direct": false, "least_direct_gap_eV": 0.61, "density_g_per_cm3": 4.62, "volume_Å3_per_atom": 40.97, "magnetic_order": "none", "formation_energy_with_spin_orbit_eV_per_atom": -1.674, "band_gap_with_spin_orbit_eV": 0.3, "least_direct_gap_with_spin_orbit_eV": 0.32, "dimensions_of_bonding": 3, "is_polar": false, "nearest_neighbours_Å": {"Cs–F": 2.88, "Cs–Bi": 3.78}, "neighbours": {"Cs1": "2 F at 3.09 Å (156° apart), 2 Cs at 3.94 Å and 3 Bi (1 at 4.02 and 2 at 4.29 Å)", "Cs2": "3 F (1 at 2.88 and 2 at 3.19 Å), 2 Bi at 3.96 and 4.67 Å and 11 Cs at 4.16 to 4.64 Å", "Cs3": "2 F at 2.89 and 2.95 Å (101° apart), 1 Cs at 3.73 Å and 2 Bi at 3.78 Å", "Bi": "11 Cs at 3.78 to 4.67 Å", "F": "6 Cs at 2.88 to 3.19 Å [FCs₆ octahedron, uneven bonds, angles 79 to 102°]"}, "lowest_mixture_of_other_formulas": [{"formula": "Cs3Bi", "space_group": "Fm-3m", "share_of_atoms": 0.5, "formation_energy_eV_per_atom": -0.538, "structure_is_from": "the Materials Project"}, {"formula": "CsF", "space_group": "Fm-3m", "share_of_atoms": 0.5, "formation_energy_eV_per_atom": -2.919, "structure_is_from": "the Materials Project"}], "energy_above_that_mixture_meV_per_atom": 54}, "structure": {"cell": {"a": 6.361, "b": 13.794, "c": 14.942}, "sites": [["Cs", "4c", 0, 0.2984, 0.25], ["Cs", "8f", 0, 0.155, 0.531], ["Cs", "8f", 0, 0.4543, 0.6176], ["Bi", "4c", 0, 1.0069, 0.25], ["F", "8f", 0, 0.3455, 0.0475]], "relaxed_in": "r²SCAN+rVV10", "before_relaxation": {"source": "a calculated one from the Alexandria database", "space_group": "Cmcm", "cell": {"a": 6.187, "b": 13.845, "c": 17.639}, "sites": [["Cs", "4c", 0, 0.2393, 0.25], ["Cs", "8f", 0, 0.1611, 0.5359], ["Cs", "8f", 0, 0.4839, 0.6249], ["Bi", "4c", 0, 0.9293, 0.25], ["F", "8f", 0, 0.3578, 0.0113]]}}, "notes_on_the_results": {"notes": ["DFT reaches this structure both by itself and after a learned potential has taken the relaxation's first steps. No distortion of lower symmetry was looked for, except any that an order of spins or orbitals brings, so the crystal may be unstable against one.", "With a gap as narrow as this crystal's, r²SCAN+rVV10 can put the wrong valley lowest, as it does in Ge.", "The crystal's relaxation moved far from the starting structure.", "No moments survive from a start with parallel spins.", "The band gap is indirect, from the zone-boundary point k = (0.5, 0.5, 0) to Γ. The least direct gap lies at Γ. Here k is in the reciprocal axes of the conventional cell."], "on_the_method": {"known_error": "On compounds with a large volume per atom in our tests, it missed measured formation enthalpies by 0.06 eV per atom and volumes by 1.7% on average. Its competing phases and elements may have used any of our builds. Put on one zero, their energies agreed within 0.13 meV per atom in nine of ten, but about one magnetic run in fifty ended in another state."}}, "run_times": {"relaxation_and_ground_state": ["The learned potential PET-MAD, first guess at the structure, which DFT may not use (16 atoms): 17 s on 4 vCPUs (AMD EPYC).", "r²SCAN+rVV10 single point, 3 runs (16 atoms): from 34 s (24 k-points) to 43 s (12 k-points, spin-polarised) on 4 vCPUs (Intel Xeon), summing to 1.9 min.", "r²SCAN+rVV10 relaxation, 5 runs (16 atoms): from 9 s (16 k-points, 2 steps) to 69 s (30 k-points, 11 steps) on 16 vCPUs (Intel Xeon), summing to 2.1 min.", "r²SCAN+rVV10 single point with band energies, 2 runs (16 atoms, 48 k-points): 23 s (bands at 18 k-points) and 29 s (bands at 57 k-points) on 16 vCPUs (Intel Xeon).", "r²SCAN+rVV10+SOC single point with band energies, 2 runs (16 atoms, 24 k-points): 30 s (bands at 10 k-points) and 39 s (with a search for the band edges over many further k-points) on 16 vCPUs (Intel Xeon).", "Together these used 75 vCPU-minutes."]}}